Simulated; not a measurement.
{"formula": "TiNbSe", "space_group": "P4/nmm", "property": "band gap", "method": {"name": "HSE06, without phonons or spin–orbit coupling", "program": "dft", "known_error": "In our tests HSE06 closed several narrow gaps, of up to 0.3 eV, and an optical one of 0.75 eV. A zero can also be false where the real crystal has a lower symmetry."}, "notes": ["The calculation keeps the crystal's symmetry, so it could miss a gap that needs orbitals or charges to order, or atoms to pair."], "structure": {"origin_choice": 2, "cell": {"a": 3.36, "c": 9.874}, "sites": [["Ti", "2c", 0.25, 0.25, 0.249], ["Nb", "2c", 0.25, 0.25, 0.9241], ["Se", "2c", 0.25, 0.25, 0.6449]], "relaxed_in": "r²SCAN+rVV10", "starting_structure": "a guess, made by putting other elements into another crystal's structure, and relaxing or resizing it with learned potentials"}, "values": {"band_gap_eV": 0.0}, "ground_state": {"method": "r²SCAN+rVV10", "program": "dft", "energy_above_hull_meV_per_atom": 19, "band_gap_eV": 0.0, "magnetic_order": "none"}, "run_times": {"this_property": ["HSE06 single point with band energies (6 atoms, 128 k-points, bands at 5 k-points): 16 s on 16 vCPUs (AMD EPYC).", "HSE06 single point (6 atoms, 128 k-points): 14 s on 16 vCPUs (AMD EPYC).", "Together these used 8.0 vCPU-minutes."]}}